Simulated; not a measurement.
{"formula": "IrSbSe", "space_group": "P2_1/c", "property": "Bader charges", "method": {"name": "r²SCAN, with Bader's analysis of the density", "program": "our DFT code", "known_error": "In our tests on over 100 crystals, our DFT code's and VASP's mean charges of an element differed by 0.01 e in the median, and by about 0.3 e at most, in perchlorates, where our DFT code's match a calculation with all the electrons."}, "notes": ["A Bader charge is not an oxidation state: in a salt it's usually smaller, and in an alloy it also counts how the atoms share the space.", "Our own script averages the atoms' charges, and gives any maximum of the density on a bond between two like atoms of a non-metal or metalloid to those atoms.", "The values leave out spin–orbit coupling."], "caution": "The crystal's structure or ground state is in some doubt; see the notes after the results.", "values": {"mean_charges_e": {"Ir": -0.37, "Sb": 0.73, "Se": -0.36}, "mean_basin_volumes_Å3": {"Ir": 20.3, "Sb": 20.9, "Se": 21.4}}, "structure": {"cell": {"a": 6.442, "b": 6.227, "c": 6.439, "beta": 104.08}, "sites": [["Ir", "4e", 0.2437, 0.0035, 0.2463], ["Sb", "4e", 0.357, 0.6278, 0.1413], ["Se", "4e", 0.1437, 0.1264, 0.8529]], "relaxed_in": "r²SCAN", "starting_structure": "a calculated one from the Alexandria database"}, "ground_state": {"method": "r²SCAN", "program": "our DFT code", "energy_above_hull_meV_per_atom": 21, "magnetic_order": "none"}, "notes_on_the_results": {"notes": ["The remaining notes are on the crystal's structure and ground state.", "The crystal lies 21 meV per atom above another structure of this formula, one built by analogy with a form of IrSbS, in space group Pca2_1.", "Another structure of this formula, one from the Materials Project in space group P2_13, lies 19 meV per atom below the crystal.", "In r²SCAN, a gap as narrow as this crystal's is often half the real one, or less."]}, "run_times": {"this_property": ["Our DFT code, r²SCAN single point with Bader charges (12 atoms, 150 k-points): 36 s on 4 vCPUs (AMD EPYC)."]}}